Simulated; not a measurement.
{"formula": "Ba2PuAmO6", "space_group": "Immm", "property": "orbital make-up of the electronic states", "method": {"name": "r²SCAN+U (U = 1 eV on Pu), with Löwdin's projections of the states", "program": "dft", "known_error": "We haven't tested it with a U on an f shell, and without a U another choice of orbitals often changes a share by 10 to 60% of itself, and typically moves a centre by 0.1 eV, or by 0.3 for an early metal's d and 0.7 for a metal's p."}, "notes": ["The DFT code projects the states on free atoms' orbitals, made orthogonal by Löwdin's method, and our own script averages over energy, so counts and shares are approximate.", "A shell's centre is the mean energy of the middle 80% of its filled states, over all its element's atoms, and its marks are the means around their 10% and 90% points. Its count includes its share of the bonds, so a formally empty shell has one too.", "What a shell has below the lowest energy that is counted, as in the 2s bands of N, O and F, is left out, so its count can be short.", "Energies are from the valence-band top, and states are counted down to −12 eV, or −17 for Ba 5p. A shell may have gaps between its marks, so its centre is a mean and needn't be a level. Weight in a distant band can pull a mark far out, and the centre too.", "The U lowers the filled states of the shell that it acts on and raises the empty ones, so these figures depend on its size.", "In reality the 5f states of Pu and Am are much changed by spin–orbit coupling and by correlation, which are left out, so their figures are only a rough guide.", "The shares of the highest filled and the lowest empty state are means over any states that are degenerate with them. Those within 0.3 eV can differ, since a flatter band nearby can outweigh that state.", "The rest of the states lies in shells that aren't named, such as most elements' outer s, or in no orbital, as between the atoms. Most metals' empty p shells aren't projected on, so their neighbours' counts and shares take in part of that weight.", "The empty d shell of Ba is projected on for the shares, and not for the counts.", "The d shells of Ba, Pu and Am are wide enough to take in part of the neighbours' states, so their weight in the filled states can be too high.", "These states are calculated without spin–orbit coupling, which would split Ba 5p.", "The remaining notes are on the crystal's structure and ground state.", "Nearly all the compounds of Am from which the hull is built are copies of like elements' compounds, so a missing competing phase is likelier than usual.", "A partly filled 5f shell has several states in r²SCAN, and a calculation can end in one that is up to 0.1 eV per atom above the lowest, with another gap and another ranking of the magnetic orders. In our tests against measurement, r²SCAN bound trivalent americium too weakly, by about 0.8 eV for each Am atom, and tetravalent by 0.4. So it can make americium divalent where it really isn't.", "The ground state's moments on plutonium and americium are the spins alone, without the orbital moments that spin–orbit coupling brings. The real moments on plutonium and americium, and their order, may be quite different, or they may vanish.", "r²SCAN puts the filled 5f levels of americium too high and the empty ones too low, so the real gap may be much wider than r²SCAN's, as it was by 1.5 to 2 eV in our tests of three dioxides.", "r²SCAN+U can choose the wrong magnetic order, or give one to a crystal that really has none."], "caution": "The crystal's structure or ground state is in some doubt; see the notes after the results.", "structure": {"cell": {"a": 6.223, "b": 6.281, "c": 8.772}, "sites": [["Ba", "4i", 0, 0, 0.2368], ["Pu", "2b", 0, 0.5, 0.5], ["Am", "2d", 0.5, 0, 0.5], ["O", "4j", 0.5, 0, 0.2521], ["O", "8n", 0.242, 0.2395, 0]], "relaxed_in": "r²SCAN+U (U = 1 eV on Pu)", "starting_structure": "a guess, made by putting other elements into another crystal's structure, with its cell estimated from like compounds, by learned potentials and a fit to DFT's volumes"}, "values": {"filled_shells": {"Ba 5p": {"electrons_per_atom": 5.9, "centre_eV": -13.12, "lower_mark_eV": -13.3, "upper_mark_eV": -13.0}, "Pu 6d": {"electrons_per_atom": 1.5, "centre_eV": -4.19, "lower_mark_eV": -4.9, "upper_mark_eV": -3.1}, "Pu 5f": {"electrons_per_atom": 4.8, "centre_eV": -1.82, "lower_mark_eV": -3.8, "upper_mark_eV": -0.6}, "Am 6d": {"electrons_per_atom": 1.4, "centre_eV": -4.14, "lower_mark_eV": -4.9, "upper_mark_eV": -3.0}, "Am 5f": {"electrons_per_atom": 5.9, "centre_eV": -1.52, "lower_mark_eV": -3.7, "upper_mark_eV": -0.5}, "O 2p": {"electrons_per_atom": 4.8, "centre_eV": -3.39, "lower_mark_eV": -4.6, "upper_mark_eV": -2.0}}, "shares_within_0.3_eV_of_the_valence_band_top_percent": {"Am 5f": 50, "O 2p": 29, "Pu 5f": 15, "Ba 5d": 1, "Pu 6d": 1, "the rest": 4}, "shares_within_0.3_eV_of_the_conduction_band_bottom_percent": {"Am 5f": 61, "Pu 5f": 19, "O 2p": 14, "Pu 6d": 1, "Ba 5d": 1, "the rest": 4}, "shares_of_the_highest_filled_state_percent": {"Am 5f": 38, "O 2p": 31, "Pu 5f": 25, "Ba 5d": 2, "the rest": 4}, "shares_of_the_lowest_empty_state_percent": {"Am 5f": 75, "O 2p": 11, "Pu 5f": 7, "Pu 6d": 1, "Ba 5d": 1, "the rest": 4}, "other_spins_edge_below_the_valence_band_top_eV": 1.81, "other_spins_edge_above_the_conduction_band_bottom_eV": 1.51, "top_and_bottom_have_opposite_spins": false}, "ground_state": {"method": "r²SCAN+U", "program": "dft", "energy_above_hull_meV_per_atom": 40, "magnetic_order": "ferromagnetic"}, "notes_on_the_results": {"notes": ["The highest energy at which Ba 5p holds most of the states is −12.98 eV, and the next band begins 7.75 eV above that.", "The remaining notes are on the crystal's structure and ground state.", "The crystal's relaxation began in space group Fm-3m with 10 atoms in the primitive cell, and didn't keep that symmetry.", "The electrons with a U may settle in several states, and this is the lowest that a search found in this cell. An order of f orbitals can distort a crystal far more here than it really does."]}, "run_times": {"this_property": ["r²SCAN+U single point with density of states, 2 runs (10 atoms, 6×6×6 k-mesh, 11×11×11 k-mesh for the density of states, spin-polarised): 73 s to 1.9 min each on 16 vCPUs (Intel Xeon).", "Of these, the runs added for the analysis of the shells (methods run: r²SCAN+U) used 19 vCPU-minutes.", "Of these, the runs added for the analysis of the band edges (methods run: r²SCAN+U) used 30 vCPU-minutes.", "A calculation may also rest on runs that weren't added for it."]}}